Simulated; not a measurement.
{"formula": "Li2VWO6", "space_group": "P1", "property": "electric field gradients and quadrupole couplings", "method": {"name": "r²SCAN+U (U = 1 eV on V and 3 eV on W)", "program": "dft", "known_error": "In our tests on 74 crystals, none a known magnet or with a U, 83 quadrupole couplings lay typically 10% from the measured ones, but small ones can be far off, and in four salts with nearly degenerate d orbitals Fe's Mössbauer splittings were mostly 1.6 to 3 times too large."}, "notes": ["The gradients are for atoms at rest. Vzz is the tensor's principal value of largest size. A coupling is the size of eQVzz/h, for the isotope's tabulated quadrupole moment Q (Stone, IAEA, INDC(NDS)-0833, 2021). A site's number counts its element's sites in the structure's order.", "Spin–orbit coupling is left out, which can move the gradients at and beside W. In our tests it moved some heavy elements' by next to nothing, and Bi's in Bi₂Se₃ by over half.", "We haven't compared a gradient at W with measurement, so the known error doesn't cover it.", "The gradients are those of the magnetic state, whose order, uneven filling of the orbitals or slight distortion can give a site a gradient or an asymmetry that the structure's symmetry forbids. Where it makes a site's atoms differ, the largest is given. An NQR line leaves out the hyperfine field of that order, which would split it.", "The remaining notes are on the crystal's structure and ground state.", "r²SCAN+U can choose the wrong magnetic order, or give one to a crystal that really has none.", "A U can give moments to a compound with one d electron that really has none, as it does the metal SrVO₃, and VO₂, whose ions really pair."], "caution": "Some of these results are doubtful; see the notes after them.", "values": {"sites": {"Li1": {"Vzz_1e21_V_per_m2": -0.068, "asymmetry": 0.91, "isotope": "7Li", "quadrupole_coupling_size_MHz": 0.065, "highest_NQR_line_MHz": 0.037}, "Li2": {"Vzz_1e21_V_per_m2": 0.083, "asymmetry": 0.36, "isotope": "7Li", "quadrupole_coupling_size_MHz": 0.081, "highest_NQR_line_MHz": 0.041}, "V": {"Vzz_1e21_V_per_m2": 8.78, "asymmetry": 0.07, "Vzz_axis": "towards a neighbouring O", "isotope": "51V", "quadrupole_coupling_size_MHz": 11.0, "highest_NQR_line_MHz": 2.36}, "W": {"Vzz_1e21_V_per_m2": 34.3, "asymmetry": 0.09}, "O1": {"Vzz_1e21_V_per_m2": 5.31, "asymmetry": 0.32, "isotope": "17O", "quadrupole_coupling_size_MHz": 3.29, "highest_NQR_line_MHz": 0.967}, "O2": {"Vzz_1e21_V_per_m2": 4.95, "asymmetry": 0.07, "isotope": "17O", "quadrupole_coupling_size_MHz": 3.07, "highest_NQR_line_MHz": 0.919}, "O3": {"Vzz_1e21_V_per_m2": 4.36, "asymmetry": 0.98, "isotope": "17O", "quadrupole_coupling_size_MHz": 2.7, "highest_NQR_line_MHz": 0.717}, "O4": {"Vzz_1e21_V_per_m2": 3.73, "asymmetry": 0.97, "isotope": "17O", "quadrupole_coupling_size_MHz": 2.31, "highest_NQR_line_MHz": 0.613}, "O5": {"Vzz_1e21_V_per_m2": 2.34, "asymmetry": 0.28, "isotope": "17O", "quadrupole_coupling_size_MHz": 1.45, "highest_NQR_line_MHz": 0.428}, "O6": {"Vzz_1e21_V_per_m2": 2.21, "asymmetry": 0.44, "isotope": "17O", "quadrupole_coupling_size_MHz": 1.37, "highest_NQR_line_MHz": 0.396}}}, "structure": {"cell": {"a": 4.976, "b": 5.06, "c": 5.365, "alpha": 61.03, "beta": 62.71, "gamma": 61.02}, "sites": [["Li", "1a", 0, 0, 0], ["Li", "1a", 0.4707, 0.5031, 0.5051], ["V", "1a", 0.7751, 0.8016, 0.6528], ["W", "1a", 0.2522, 0.3025, 0.1481], ["O", "1a", 0.0591, 0.4073, 0.8532], ["O", "1a", 0.1606, 0.9163, 0.3437], ["O", "1a", 0.423, 0.639, 0.8589], ["O", "1a", 0.5401, 0.1505, 0.3565], ["O", "1a", 0.6708, 0.0285, 0.8529], ["O", "1a", 0.9099, 0.5415, 0.3559]], "relaxed_in": "r²SCAN+U (U = 1 eV on V and 3 eV on W)", "starting_structure": "a calculated one from the Alexandria database"}, "ground_state": {"method": "r²SCAN+U", "program": "dft", "energy_above_hull_meV_per_atom": 34, "magnetic_order": "antiferromagnetic"}, "notes_on_the_results": {"notes": ["By Löwdin's projections, V's d orbitals hold 3.17 electrons, and dxy + dx²−y² − (dxz + dyz)/2 − dz² is +0.53, with z along the axis of Vzz. These counts move charge from anions to cations, so they compare only between sites with like neighbours, and to about 0.03 electron. A positive imbalance makes Vzz more positive, but uneven p orbitals, which aren't counted, often outweigh it.", "Where the asymmetry is near 1, Vzz's sign and axis say little.", "The remaining notes are on the crystal's structure and ground state.", "The electrons with a U may settle in several states, and this is the lowest that a search found in this cell."]}, "run_times": {"this_property": ["r²SCAN+U single point with electric field gradients (20 atoms, 192 k-points, spin-polarised): 69 s on 16 vCPUs (Intel Xeon).", "r²SCAN+U single point (20 atoms, 192 k-points, spin-polarised): 86 s on 16 vCPUs (Intel Xeon).", "Together these used 41 vCPU-minutes."]}}